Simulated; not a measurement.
{"formula": "Na3Ba2PaS6", "space_group": "C2/m", "property": "spin–orbit splittings at the band edges", "method": {"name": "r²SCAN with spin–orbit coupling", "program": "dft", "known_error": "In our tests on 11 semiconductors with no atom heavier than tellurium, r²SCAN's split-off energies were typically 5% under the measured ones (in Carrier and Wei, arXiv:cond-mat/0403409), while its gaps are usually too narrow, and its spin splittings have had only one test against measurement (Sakano et al., arXiv:1205.3005)."}, "notes": ["The bands, and so the gap, were made self-consistent with spin–orbit coupling, with no atom moved.", "The crystal has an inversion, which with time reversal keeps every level twofold, so no band's spins are split.", "Coordinates of k are in the reciprocal axes of the conventional cell.", "The remaining notes are on the crystal's structure and ground state.", "Few compounds of Pa have been made, so a missing competing phase is likelier than usual.", "The gap in r²SCAN+rVV10 is typically 20 to 30% too narrow, by our tests.", "With spin–orbit coupling a gap in r²SCAN+rVV10 is usually too narrow, so it needn't be nearer the real one than the gap without."], "values": {"r²SCAN_gap_without_the_coupling_eV": 2.24, "r²SCAN_gap_with_the_coupling_eV": 2.13, "valence_top_at": "zone-boundary point k = (0, 1, 0.5)", "conduction_bottom_at": "near k = (0.5, 0.5, −0.08)", "valence_spin_splitting_meV": 0, "valence_spin_splitting_coefficient_α_eV_Å": 0, "conduction_spin_splitting_meV": 0, "conduction_spin_splitting_coefficient_α_eV_Å": 0}, "structure": {"cell": {"a": 7.513, "b": 13.114, "c": 6.945, "beta": 111.31}, "sites": [["Na", "2a", 0, 0, 0], ["Na", "4g", 0, 0.3441, 0], ["Ba", "4h", 0, 0.1684, 0.5], ["Pa", "2d", 0, 0.5, 0.5], ["S", "4i", 0.2843, 0, 0.7286], ["S", "8j", 0.225, 0.3556, 0.7441]], "relaxed_in": "r²SCAN+rVV10", "starting_structure": "a calculated one from the Alexandria database"}, "ground_state": {"method": "r²SCAN+rVV10", "program": "dft", "energy_above_hull_meV_per_atom": 25, "magnetic_order": "none"}, "notes_on_the_results": {"notes": ["Without the coupling, neither edge is a threefold level that lies clear of the other bands, so no split-off energy is given."]}, "run_times": {"this_property": ["r²SCAN single point, 2 runs (12 atoms): 5 s (36 k-points) and 12 s (135 k-points) on 4 vCPUs (AMD EPYC).", "r²SCAN single point with band energies (12 atoms, 36 k-points, bands at 77 k-points): 9 s on 16 vCPUs (Intel Xeon).", "r²SCAN single point with band energies (12 atoms, 36 k-points, bands at 31 k-points): 9 s on 4 vCPUs (AMD EPYC).", "r²SCAN+SOC single point with band energies (12 atoms, 36 k-points, with a search for the band edges over many further k-points): 16 s on 16 vCPUs (Intel Xeon).", "Together these used 8.4 vCPU-minutes."]}}